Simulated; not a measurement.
{"material": "amorphous Ti₇₃Pb₂₇ oxide", "nominal_atomic_percent": {"O": 63.37, "Pb": 9.89, "Ti": 26.74}, "how_its_cells_were_made": "The learned potential PET-MAD-S 1.6 cooled 6 melts of about 101 atoms (starting temperature 3100 to 3800 K) at 69 to 83 K/ps, with its pressure corrected to DFT's, to 45% of their starting temperature, and then to 300 K in a few ps. VASP, in r²SCAN+rVV10 without spin, then relaxed each glass's atoms and volume at 0 K. Springs kept the hot anions from pairing. So fast a quench leaves more disorder than a real glass has, and the composition may really crystallise or unmix.", "cell": "Number 5 of 6. One cell's values scatter about the glass's.", "atoms_in_the_cell": {"O": 64, "Pb": 10, "Ti": 27}, "structure": {"method": "A learned potential's quench, last relaxed in r²SCAN+rVV10 by our DFT code.", "cubic_cell_side_angstrom": 10.965, "positions_angstrom": {"O": [[0.46, 1.06, 5.47], [4.52, 6.66, 3.69], [2.08, 8.19, 10.47], [6.44, 7.44, 2.09], [0.8, 1.81, 10.84], [10.51, 8.71, 1.48], [2.33, 1.42, 7.88], [8.87, 2.31, 4.94], [3.97, 6.44, 9.24], [4.27, 0.54, 4.36], [6.05, 6.66, 6.31], [8.38, 8.45, 9.14], [10.87, 2.92, 3.54], [6.51, 5.35, 8.82], [3.2, 3.29, 10.22], [5.21, 1.12, 8.66], [8.3, 9.56, 0.82], [5.31, 10.15, 1.87], [9.26, 10.59, 5.8], [2.24, 10.37, 5.61], [10.51, 4.24, 0.02], [1.17, 3.8, 8.69], [4.53, 1.68, 1.62], [3.98, 7.45, 1.41], [10.87, 9.32, 7.27], [8.27, 0.21, 3.32], [2.06, 3.17, 1.5], [5.53, 4.38, 5.21], [5.58, 9.42, 10.19], [10.48, 4.79, 5.75], [7.03, 0.8, 10.75], [3.98, 2.15, 6.12], [0.79, 6.7, 7.75], [3.83, 8.0, 5.78], [10.68, 9.52, 9.87], [4.69, 10.41, 6.87], [8.55, 0.13, 8.16], [9.02, 6.67, 0.8], [1.78, 5.54, 0.18], [0.01, 9.68, 3.88], [4.28, 3.87, 7.98], [3.07, 5.65, 6.38], [5.76, 3.23, 10.49], [1.05, 7.51, 5.31], [6.67, 4.88, 2.46], [10.44, 0.66, 2.03], [2.4, 8.67, 8.0], [5.81, 9.22, 4.36], [7.39, 9.14, 6.53], [8.33, 2.75, 2.0], [1.69, 3.1, 5.8], [8.41, 2.77, 9.59], [8.5, 8.75, 3.7], [0.15, 5.92, 2.42], [6.84, 0.64, 5.64], [4.59, 5.19, 0.39], [2.28, 10.96, 1.37], [3.42, 9.39, 3.35], [10.72, 7.04, 10.04], [4.18, 4.18, 2.63], [9.88, 2.45, 7.17], [9.18, 7.33, 6.65], [2.24, 1.43, 3.4], [6.97, 2.32, 7.41]], "Pb": [[1.7, 4.48, 3.45], [6.03, 7.93, 8.3], [7.29, 4.84, 6.65], [3.38, 10.7, 9.14], [8.4, 6.52, 3.05], [6.01, 2.85, 3.62], [9.59, 0.79, 10.3], [1.44, 8.15, 2.81], [9.9, 4.32, 8.55], [7.84, 4.33, 0.36]], "Ti": [[7.53, 9.95, 4.85], [3.15, 6.79, 10.84], [3.99, 3.27, 0.96], [10.84, 5.91, 0.64], [3.74, 0.23, 2.59], [4.91, 4.77, 9.37], [4.1, 9.73, 5.26], [6.67, 2.04, 9.44], [1.19, 1.37, 1.68], [5.4, 1.2, 6.81], [2.36, 7.32, 6.7], [9.41, 8.33, 10.74], [0.28, 10.22, 5.62], [1.41, 3.56, 10.54], [5.08, 8.45, 2.74], [10.67, 2.94, 5.47], [2.61, 3.1, 7.53], [9.55, 9.83, 2.57], [2.46, 1.29, 5.24], [0.84, 8.31, 9.06], [5.14, 5.77, 2.11], [8.46, 1.28, 6.68], [4.66, 5.98, 5.43], [9.27, 1.85, 3.12], [6.53, 10.16, 0.44], [8.95, 9.28, 7.51], [10.68, 6.57, 6.26]]}}, "density": {"method": "The volume that VASP's r²SCAN+rVV10 gave after the learned potential's quench.", "known_error": "It was 4% from the measured density (root mean square) in 45 oxide glasses and dense films.", "g_per_cm3": 5.53}, "thermal_conductivity": {"method": "Calculated by the harmonic theory of Allen and Feldman, in r²SCAN+rVV10 without spin, by our plane-wave PAW DFT code. That relaxed the cell's atoms again at its volume, to 0.003 eV/Å, and found its force constants by perturbation theory, at 500 eV and Γ. They were interpolated to 4×4×4 wavevectors, with the long-ranged forces of the Born charges. A mode's diffusivity sums its couplings to the others by the heat flux, and we gave that sum's delta function a Gaussian's standard deviation of 1.1 meV, which is four spacings of the lower half of the modes. The modes have Bose–Einstein statistics, and the structure is frozen at every temperature. Anharmonicity, the long free paths of sound waves, any electrons' heat and a film's interfaces are left out.", "known_error": "It usually reads low, and it failed its check on films. For about 55 bulk oxide glasses at room temperature, it gave a median 0.8 of the measured value, and 0.65 to 1.1 for eight in ten. About a quarter of those were measured as diffusivities, which we multiplied by our own heat capacities. For 19 oxide and nitride films the median was 0.8 too, but that range was 0.5 to 1.6, and it predicted the changes between one laboratory's films no better than assuming none. In–Zn and In–Ga–Zn oxides read 0.45 to 0.75, and no oxide of Hf or Zr could be checked. Other temperatures are nearly unchecked, and the cold values can be much lower still, as Si₃N₄'s was at 100 K.", "cautions": ["Some of these results are doubtful; see the notes after them."], "at_300_k_w_per_m_k": 0.807, "along_x_y_and_z_at_300_k_w_per_m_k": [0.739, 0.836, 0.847], "by_temperature_w_per_m_k": {"100 K": 0.37, "150 K": 0.535, "200 K": 0.657, "250 K": 0.744, "300 K": 0.807, "400 K": 0.886, "500 K": 0.93, "600 K": 0.957}, "notes_on_the_results": {"cautions": ["In this cell, some interpolated modes away from Γ are imaginary, and are left out."]}}, "dielectric_response": {"method": "Perturbation theory in r²SCAN+rVV10 by our DFT code, on a shifted 2×2×2 mesh, with the ions' part from the harmonic modes at Γ. One soft mode can dominate that part in a cell.", "known_error": "These weren't themselves checked against measurements. In 356 oxide cells both constants were a median 2% above those of a method in VASP, whose static constant erred by about 25% against measured oxides. That one was 1.6 to 1.8 times too high for five of nine films with much La or Zr, and only 0.4 to 0.6 of the four highest measured constants, those of Nb₂O₅, SrTa₂O₆, LaLuO₃ and a bismuth borate.", "electronic_dielectric_constant": 5.39, "static_dielectric_constant": 30.1, "mean_born_charges_e": {"O": -2.65, "Pb": 3.43, "Ti": 5.01}}, "run_times": ["r²SCAN+rVV10 relaxation, perturbation theory with a field and Allen–Feldman sums in our DFT code (101 atoms): 558 s on 16 vCPUs (AMD EPYC)."]}